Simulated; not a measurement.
{"molecule": "ZnMe(NiPr2)", "what": "The cross section and rate for the ionisation of (diisopropylamido)(methyl)zinc by electrons, with its polarisability, in the gas", "formula": "C7H17NZn", "ligands": {"Me": "methyl", "NiPr2": "diisopropylamido"}, "about": "Each species is calculated as one molecule in vacuum, in its lowest form found. Molecules are chosen to fill series, and some have never been made.", "series": ["The ions of MMe(NiPr2), in the gas", "The ions of Zn(NiPr2)X, in the gas", "The ions of ZnMeX, in the gas"], "method": {"structure": "The lowest form found of the neutral, a singlet, from starts that the learned potential OrbMol-v2 proposed. It was relaxed in ωB97X-D3(BJ), in PySCF.", "cross_section": "The binary-encounter-Bethe (BEB) model of Kim and Rudd (Phys. Rev. A 50, 3954), a formula with no fitted constant, on the binding and kinetic energies of Hartree–Fock orbitals from PySCF 2.15.1. Those are in def2-TZVP. The level with the largest share (99%) of the orbital that ωB97X-D3(BJ)'s ion lacks is moved to ωB97M-V's vertical ionisation energy, as is any that lies above that, and the others keep Hartree–Fock's energies, which are often too deep. The rates depend strongly on those levels, so they're rougher than the peak. It's the total over all the ions that a collision gives, but leaves out excitation followed by autoionisation. Orbitals of like energies are listed together. Atoms beyond Ne have that basis uncontracted, and SBKJC core potentials, after Huo and Kim (Chem. Phys. Lett. 319, 576). Ionisation from those cores is left out.", "on_G₀W₀'s_levels": "The same sum, on ωB97X-D3(BJ)'s orbitals in that basis, with their binding energies from PySCF's G₀W₀ (density-fitted, by analytic continuation), and with no level moved. Each estimates a band of the photoelectron spectrum, without spin–orbit coupling, though beyond about 20 eV a real band often breaks up into satellites. Levels that DFT puts deeper than 40 eV only keep DFT's energies, and are marked so. A level's make-up is Löwdin's, in the free atoms' orbitals.", "dipole_and_polarisability": "ωB97M-V without its VV10 term, in PySCF, with all electrons in x2c-TZVPPall and diffuse functions. The polarisability is the electronic part alone, from the dipole in small static fields."}, "checks_against_measurements": ["On 13 measured peak cross sections of main-group molecules (etchants, CO2 and halides of Si, Ga, Ge and Sn), BEB on Hartree–Fock's levels is off by a mean of 1.54 Å² (20.6%), and it misses the limits that were set beforehand (20% in values, 50% in their differences, and 85% of those with the right sign). Its mean signed error is -9.8%, and its largest is 3.71 Å². Its differences between related molecules are 38% off, and 10 of the 11 that are clearly not zero have the right sign. On those 13, BEB on G₀W₀'s levels is off by 22.7%, and misses the limits too. On 7 more (alcohols, oxides of nitrogen and C2H2), which are too few to judge, the two are off by 12.5% and 20.6%, or 16.1% and 19.5% with a rough value for SiMe4.", "The rates, and the cross sections away from the peak, aren't checked.", "On 240 measured photoelectron bands up to 20 eV, of 50 small closed-shell molecules with no metal (matched in order), G₀W₀ is off by a mean of 0.24 eV (1.6%) and at most 1.0 eV, which passes the limit of 3% that was set beforehand. On 58 measured first bands of closed shells, many with heavy atoms, G₀W₀ is off by a mean of 0.15 eV (1.3%) and at most 0.5 eV, which passes the limit of 3% that was set beforehand. Radicals' aren't checked.", "On 16 measured polarisabilities (of hydrides, halides, three metallocenes and OsO4), ωB97M-V is off by a mean of 0.31 Å³ (3.6%), which passes the limit of 6% that was set beforehand, as do its trends. It had no case like this one, so this counts as unchecked."], "vertical_ionisation_energy_eV": {"ωB97M-V": 7.28, "PBE0-D3(BJ)": 7.11, "r²SCAN-D4": 7.06, "B2GP-PLYP-D3(BJ)": 7.28}, "Hartree–Fock_orbitals_[binding_eV,kinetic_eV,electrons]": [[8.6, 46.3, 2, "moved to the ionisation energy"], [10.4, 34.0, 2], [11.8, 40.2, 2], [12.5, 39.2, 2], [12.8, 33.9, 2], [13.2, 30.5, 2], [13.4, 34.8, 4], [14.2, 29.0, 4], [14.5, 26.9, 4], [15.1, 29.4, 4], [15.4, 32.2, 2], [16.3, 29.2, 2], [16.8, 28.2, 2], [17.6, 32.5, 2], [19.7, 117.6, 2], [21.0, 261.1, 2], [21.1, 297.2, 6], [21.2, 182.1, 2], [21.7, 68.0, 2], [24.6, 42.2, 2], [25.2, 35.1, 4], [26.3, 44.2, 2], [28.7, 36.0, 2], [32.0, 44.1, 2], [105.6, 151.2, 6], [157.9, 79.2, 2], [305.2, 435.9, 14], [421.7, 601.9, 2]], "BEB_cross_section_Å²": {"8 eV": 0.155, "10 eV": 0.6, "12 eV": 1.19, "15 eV": 3.03, "20 eV": 8.11, "30 eV": 15.7, "50 eV": 22.2, "70 eV": 23.7, "100 eV": 23.3, "200 eV": 18.9, "500 eV": 11.4, "1000 eV": 7.05}, "its_peak": {"eV": 77, "Å²": 23.8}, "BEB_rate_coefficient_for_Maxwellian_electrons_m³_per_s": {"kT = 2 eV": {"value": 8.2e-16, "with_the_methods'_highest_and_lowest_ionisation_energies": [8.2e-16, 9.2e-16]}, "kT = 3 eV": {"value": 5.2e-15, "with_the_methods'_highest_and_lowest_ionisation_energies": [5.2e-15, 5.5e-15]}, "kT = 5 eV": {"value": 3.1e-14, "with_the_methods'_highest_and_lowest_ionisation_energies": [3.1e-14, 3.2e-14]}, "kT = 10 eV": {"value": 1.6e-13, "with_the_methods'_highest_and_lowest_ionisation_energies": [1.6e-13, 1.6e-13]}}, "on_G₀W₀'s_levels": {"G₀W₀_levels_[binding_eV,kinetic_eV,electrons,make-up]": [[7.5, 49.7, 2, "74% N 2p"], [9.9, 37.0, 2, "59% C 2p, 21% N 2p"], [11.2, 45.2, 2, "42% C 2p, 24% Zn 4s"], [11.6, 40.3, 2, "66% C 2p"], [11.9, 36.4, 2, "66% C 2p, 27% H 1s"], [12.4, 31.7, 2, "51% C 2p, 42% H 1s"], [12.5, 35.2, 2, "57% C 2p, 31% H 1s"], [12.5, 42.9, 2, "51% C 2p, 30% H 1s"], [13.4, 39.5, 4, "56% C 2p, 38% H 1s"], [13.7, 28.9, 4, "57% C 2p, 37% H 1s"], [14.1, 29.9, 2, "66% C 2p, 27% H 1s"], [14.2, 39.7, 4, "58% C 2p, 29% H 1s"], [15.1, 40.1, 2, "62% C 2p, 24% H 1s"], [15.5, 40.6, 2, "65% C 2p, 22% H 1s"], [15.9, 154.1, 2, "45% Zn 3d, 35% C 2p"], [16.4, 231.6, 2, "75% Zn 3d"], [16.4, 284.8, 6, "93% Zn 3d"], [16.7, 157.5, 2, "49% Zn 3d, 30% C 2p"], [18.3, 54.8, 2, "31% C 2p, 23% H 1s"], [19.3, 38.9, 2, "32% C 2s, 29% H 1s"], [21.6, 37.3, 2, "53% C 2s, 40% H 1s"], [22.2, 35.7, 4, "48% C 2s, 33% H 1s"], [22.8, 43.3, 2, "36% C 2s, 23% H 1s"], [24.8, 36.8, 2, "60% C 2s, 21% H 1s"], [27.1, 44.4, 2, "37% C 2s, 34% N 2s"], [90.0, 150.6, 6, "100% Zn 3p", "DFT's"], [137.3, 78.8, 2, "99% Zn 3s", "DFT's"], [279.4, 435.5, 14, "99% C 1s", "DFT's"], [390.9, 601.4, 2, "100% N 1s", "DFT's"]], "BEB_cross_section_Å²": {"8 eV": 0.0837, "10 eV": 0.488, "12 eV": 1.2, "15 eV": 3.76, "20 eV": 9.36, "30 eV": 17.6, "50 eV": 24.4, "70 eV": 26.0, "100 eV": 25.6, "200 eV": 20.8, "500 eV": 12.7, "1000 eV": 7.82}, "its_peak": {"eV": 77, "Å²": 26.1}, "BEB_rate_coefficient_for_Maxwellian_electrons_m³_per_s": {"kT = 2 eV": 8.2e-16, "kT = 3 eV": 5.7e-15, "kT = 5 eV": 3.5e-14, "kT = 10 eV": 1.8e-13}, "agreement": "Its first level, at 7.55 eV, is 4% above ωB97M-V's vertical ionisation energy. Its peak is 10% above that on Hartree–Fock's levels, and its rate at kT = 3 eV is 10% above theirs."}, "in_ωB97M-V": {"dipole_moment_D": 0.32, "mean_polarisability_Å³": 18.3}, "atoms_in_ωB97X-D3(BJ)_Å": "Zn 0.000 0.000 0.000; C 1.402 1.261 0.426; H 1.741 1.794 -0.477; H 2.279 0.754 0.861; H 1.057 2.017 1.150; C -3.264 -0.644 -1.863; C -1.878 -1.294 -1.746; C -0.912 -0.666 -2.750; N -1.326 -1.190 -0.405; C -1.886 -2.081 0.599; C -1.384 -3.524 0.447; C -1.561 -1.551 1.995; H -3.699 -0.797 -2.864; H -3.188 0.440 -1.676; H -3.966 -1.063 -1.126; H -1.984 -2.363 -2.020; H 0.069 -1.168 -2.719; H -1.298 -0.724 -3.779; H -0.764 0.407 -2.523; H -2.990 -2.098 0.505; H -1.582 -3.912 -0.564; H -0.295 -3.563 0.615; H -1.874 -4.200 1.167; H -1.967 -2.204 2.784; H -0.466 -1.509 2.147; H -1.973 -0.539 2.137", "run_times": ["ωB97X-D3(BJ) relaxations of a neutral species, with its vibrations, and its single points in four functionals and with spin–orbit coupling, and its ions at that structure, its Hartree–Fock orbitals and its dipole in small fields, in PySCF (26 atoms): 1,745 s on 8 vCPUs (AMD EPYC).", "ωB97X-D3(BJ) single points of a neutral and its cation, with the neutral's Hartree–Fock orbitals and G0W0 levels, in PySCF (26 atoms): 490 s on 8 vCPUs (Intel Xeon)."]}